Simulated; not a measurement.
{"formula": "PbRuCl6", "space_group": "C2/m", "property": "effective masses", "method": {"name": "r²SCAN+rVV10 without spin–orbit coupling or phonons, as the bare bands' conductivity masses, averaged over each edge's carriers at 300 K", "program": "The DFT code and BoltzTraP2 26.3.1"}, "notes": ["A carrier's mass is the harmonic mean over directions.", "The distance to the next band is the least at one k-point, among the states within 0.1 eV of the edge.", "Spin–orbit coupling on its heavy atoms can change the masses markedly.", "The moments are held in their order, which a real crystal may have lost at 300 K. Another order, even of nearly the same energy, can halve or double a heavy mass.", "Values are capped at 50 mₑ. A heavier mass is only rough, and the interpolation's noise can make it far too light.", "The remaining notes are on the crystal's structure and ground state.", "Without a U, the gap in r²SCAN+rVV10 of a compound with moments on an open d shell can be several times too narrow.", "The magnetic orders were compared without spin–orbit coupling, which is strong on Ru, and can change which is lowest.", "r²SCAN+rVV10 can choose the wrong magnetic order, or give one to a crystal that really has none."], "caution": "Some of these results are doubtful; see the notes after them.", "structure": {"cell": {"a": 7.78, "b": 8.825, "c": 7.288, "beta": 119.84}, "sites": [["Pb", "2a", 0, 0, 0], ["Ru", "2c", 0, 0, 0.5], ["Cl", "4i", 0.2776, 0, 0.4663], ["Cl", "8j", 0.136, 0.1848, 0.7672]], "relaxed_in": "r²SCAN+rVV10", "starting_structure": "a calculated one from the Alexandria database"}, "values": {"electron_mass_mₑ": 14, "electron_masses_by_direction_mₑ": {"at 19° from c": 6.0, "along b": 33, "at 19° from the normal to the bc plane": "over 50"}, "electron_density_of_states_mass_mₑ": 15, "effective_density_of_conduction_states_at_300_K_per_cm3": 1.5e+21, "distance_to_the_next_conduction_band_of_its_spin_eV": 0.0, "hole_mass_mₑ": 15, "hole_masses_by_direction_mₑ": {"at 2° from the normal to the ab plane": 7.9, "along b": 16, "at 2° from a": "over 50"}, "hole_density_of_states_mass_mₑ": 14, "effective_density_of_valence_states_at_300_K_per_cm3": 1.3e+21, "distance_to_the_next_valence_band_of_its_spin_eV": 0.46}, "ground_state": {"method": "r²SCAN+rVV10", "program": "dft", "energy_above_hull_meV_per_atom": 71, "magnetic_order": "antiferromagnetic"}, "notes_on_the_results": {"notes": ["Electrons: 5.99 mₑ at 19° from c, 32.9 along b and 59 at 19° from the normal to the bc plane, with a harmonic mean of 14.0. Their density-of-states mass, with all bands and valleys, is 15.5 mₑ. At the edge's own wavevector, the next band of its spin lies 0.16 eV higher. Among the states within 0.1 eV of the edge, that vertical distance falls to zero.", "Holes: 7.86 mₑ at 2° from the normal to the ab plane, 16.3 along b and 87 at 2° from a, with a harmonic mean of 15.0. Their density-of-states mass, with all bands and valleys, is 13.9 mₑ. At the edge's own wavevector, the next band of its spin lies 0.49 eV lower. Among the states within 0.1 eV of the edge, that vertical distance falls to about 0.46 eV.", "The gap of these bands, 0.50 eV, is well under HSE06's, 1.77, so their edges may be other states than the real ones, or have other shapes.", "The magnetic cell is twice as large as the crystal's primitive cell. That folds the bands, so the next band can be the same one, brought from another wavevector."], "on_the_method": {"known_error": "We have no test on magnets or on bands as narrow as its electrons' and holes', whose masses depend strongly on the functional, and whose real carriers often hop as small polarons."}}, "run_times": {"this_property": ["r²SCAN+rVV10 single point with band energies, 5 runs (16 atoms, 90 k-points, spin-polarised): from 35 s (bands at 32 k-points) to 2.5 min (bands at 320 k-points) on 16 vCPUs (Intel Xeon), summing to 7.6 min.", "BoltzTraP2, band interpolation and Boltzmann transport (16 atoms, 8 bands, 308 irreducible k-points): 7 s on 4 vCPUs (Intel Xeon).", "Together these used 2.0 vCPU-hours."]}}